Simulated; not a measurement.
{"formula": "Y6RuTe5", "space_group": "C2/m", "property": "band gap", "method": {"name": "HSE06, without phonons or spin–orbit coupling", "program": "dft", "known_error": "In our tests HSE06 left no gap in two magnets that are measured to have one of about 1 eV or more."}, "notes": ["The calculation keeps the crystal's symmetry, so it could miss a gap that needs orbitals or charges to order, or atoms to pair.", "Spin–orbit coupling, which is left out, can open a gap in a partly filled 4d or 5d shell.", "An atomic sphere holds only a third to three quarters of a 4d or 5d ion's spin."], "caution": "The crystal's structure or ground state is in some doubt; see the notes after the results.", "structure": {"cell": {"a": 7.566, "b": 13.062, "c": 7.506, "beta": 109.6}, "sites": [["Y", "4i", 0.2144, 0, 0.7707], ["Y", "8j", 0.2182, 0.1465, 0.2204], ["Ru", "2a", 0, 0, 0], ["Te", "2d", 0, 0.5, 0.5], ["Te", "4g", 0, 0.3358, 0], ["Te", "4h", 0, 0.1789, 0.5]], "relaxed_in": "r²SCAN+rVV10", "starting_structure": "a guess, made by putting other elements into another crystal's structure, and relaxing or resizing it with learned potentials"}, "values": {"band_gap_eV": 0.0, "sizes_of_the_largest_moments_within_atomic_spheres_μB": {"Ru": 0.21}}, "ground_state": {"method": "r²SCAN+rVV10", "program": "dft", "energy_above_hull_meV_per_atom": 0, "band_gap_eV": 0.0, "band_gap_with_spin_orbit_eV": 0.0, "magnetic_order": "antiferromagnetic", "kind_of_order_is_decided_in_this_method": false}, "notes_on_the_results": {"notes": ["The bands touch, cross or nearly do, so any gap is under 0.05 eV.", "The band edges aren't followed once the gap has closed, so how far the bands overlap or have crossed is unknown.", "The remaining notes are on the crystal's structure and ground state.", "The magnetic order is undecided, since the lowest states are too close to rank with confidence. DFT often gives a metal weak moments that the real one lacks, so this one's may not be real.", "In its magnetic order, a distortion strains the crystal by up to 0.3%, which is averaged out in the structure that is given."]}, "run_times": {"this_property": ["HSE06 single point with band energies (24 atoms, 18 k-points, bands at 15 k-points, spin-polarised): 2.6 min on 32 vCPUs (AMD EPYC).", "PBEsol+U single point (24 atoms, 4 k-points, spin-polarised): 14 s on 4 vCPUs (AMD EPYC).", "HSE06 single point (24 atoms, 18 k-points, spin-polarised): 81 s on 32 vCPUs (AMD EPYC).", "Together these used 2.1 vCPU-hours."]}}